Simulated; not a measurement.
{"formula": "NdCoGe", "space_group": "P4/nmm", "property": "optical response and colour of a metal", "method": {"name": "r²SCAN", "program": "our DFT code", "known_error": "In our tests on 21 metals, its reflectance near 633 nm missed the measured one by 4 percentage points in the median, but by 19 to 28 in copper, TiN and AuAl₂, and in an earlier test by 38 in VN."}, "notes": ["The spectrum is that of independent particles, without local fields or spin–orbit coupling. The free electrons' damping isn't calculated, but taken as 0.1 eV. The transitions between bands are smeared by 0.1 eV, and their lifetimes, which would smooth peaks and dips, are left out.", "A reflectance is a flat surface's at normal incidence, and the colour is that of its mirror reflection in daylight. They and ε are means over polarisations. The film is free-standing and has that mean ε, and the sunlight is AM1.5G. The sphere is far smaller than the wavelength, and a value for a range is a mean over photon energy.", "These are the figures of the magnetic order that is given, and can change much with that order. The plasma energy and colour can be far off if the moments are false. Its magnetic order, with its orbitals, has less symmetry than the structure, and so adds to any difference between polarisations. Domains, or warmth, would average that part out. The 4f electrons of Nd are held in the core, so every transition from or to them is missing.", "The lowest plasmon is taken as the first energy at which ε₁ rises through zero with an ε₂ under 2, or under 5 if that zero is sharp. The strongest peak of energy loss can lie far higher. Over 8 eV ε₁ often grazes zero, so the plasmon can be many eV wide, and another zero could have counted. Its energy hasn't been tested against measurement.", "The remaining notes are on the crystal's structure and ground state.", "Nd is calculated as trivalent, with its 4f electrons held in the core, so their moment and levels are left out. Its PAW file is pslibrary's, regenerated with an added f projector that was set by agreement with VASP.", "r²SCAN puts the magnetic metals Cr, Fe and Co too low in energy beside many of their compounds, so one that has been made can seem unstable, most of all where that element is among its competing phases.", "r²SCAN can give a metal moments that are too large, or that the real one lacks, and can choose the wrong order."], "caution": "The crystal's structure or ground state is in some doubt; see the notes after the results.", "values": {"unscreened_plasma_energy_of_free_electrons_eV": 1.88, "polarisation_of_plasmon_and_onset": "across c", "lowest_plasmon_eV": 14.89, "interband_onset_eV": null, "reflectance_percent": {"450 nm": 41, "550 nm": 40, "633 nm": 44, "650 nm": 45}, "permittivity_at_633_nm": {"ε1": 4.3, "ε2": 14}, "interband_ε2": {"0.5 eV": 43, "0.75 eV": 31, "1 eV": 28, "1.25 eV": 23, "1.5 eV": 17, "2 eV": 14, "3 eV": 11, "5 eV": 11}, "colour_CIELAB": {"L*": 70, "a*": 3, "b*": 0, "C*": 3}, "sunlight_absorbed_by_an_opaque_piece_percent": 52, "daylight_through_a_10_nm_film_percent": 34, "width_of_hyperbolic_range_eV": null, "absorption_of_a_small_sphere_in_water_um2_per_um3": {"400 to 700 nm": 15, "700 to 1350 nm": 6.2}, "mean_interband_ε2_from_800_to_2500_nm": 27}, "structure": {"origin_choice": 2, "cell": {"a": 4.279, "c": 6.599}, "sites": [["Nd", "2c", 0.25, 0.25, 0.3052], ["Co", "2a", 0.75, 0.25, 0], ["Ge", "2c", 0.25, 0.25, 0.8089]], "relaxed_in": "r²SCAN", "starting_structure": "a measured one from the Crystallography Open Database"}, "ground_state": {"method": "r²SCAN", "program": "our DFT code", "energy_above_hull_meV_per_atom": 26, "magnetic_order_without_4f_moments": "antiferromagnetic"}, "notes_on_the_results": {"notes": ["The free electrons' plasma energy is 1.88 eV (2.1 across c and 1.2 along c). The plasmon is given for light polarised across c, where the crystal conducts best. That polarisation's ε₁ first rises through zero at 0.28 eV, but with an ε₂ of 93 that is too damped to count as a plasmon. The lowest zero that is sharp, or has little loss, is the plasmon at 14.89 eV.", "For light polarised across c, the ε₂ of the transitions between bands is already over 1 at 0.3 eV, the lowest energy that is looked at, so no onset is given. A clear window, in which it stays under 1 just above the plasmon, is looked for only where the plasmon lies under 5 eV.", "At 633 nm, by axis, ε is 1.9 + 13i across c and 9.0 + 15i along c. Depending on the polarisation, the reflectance runs from 43 to 47%, a contrast of 4 points.", "The absorption of a small sphere of it in water has no strong, clear peak between 0.5 and 5 eV, but rises to 44 μm² per μm³ by 5 eV. The sphere's plasmon needs ε₁ near −3.5 and a small ε₂.", "From 0.3 eV, the lowest energy that is looked at, to 0.76 eV, ε₁ is negative for one polarisation and positive for another, and that is the widest of several such stretches. But to count as hyperbolic it has to be larger in size than ε₂ in both, and no such range is 0.05 eV wide. Within that stretch it comes nearest at 0.40 eV, where ε is −3.1 + 73i across c and 23 + 31i along c.", "The order of its spins splits polarisations that the structure makes alike, so its contrast between polarisations and any hyperbolic range may owe something to that order, and aren't given as values.", "The remaining notes are on the crystal's structure and ground state.", "Learned potentials relaxed some other structures of this formula and put them higher, and DFT didn't calculate them, so one may still be lower.", "In its magnetic order, a distortion shifts atoms by up to 0.04 Å, which is averaged out in the structure that is given."]}, "run_times": {"this_property": ["Our DFT code, r²SCAN single point with independent-particle optics (24 atoms, 256 k-points, 218 empty bands, spin-polarised): 4.9 h on 16 vCPUs (AMD EPYC)."]}}